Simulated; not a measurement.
{"formula": "Cs5AgBi2", "space_group": "R-3m", "property": "electric field gradients and quadrupole couplings", "method": {"name": "r²SCAN+rVV10", "program": "dft", "known_error": "In our tests on 74 crystals, 83 quadrupole couplings of various elements lay typically 10% from the measured ones, and within 25% four times in five, though small ones can be far off."}, "notes": ["The gradients are for atoms at rest. Vzz is the tensor's principal value of largest size. A coupling is the size of eQVzz/h, for the isotope's tabulated quadrupole moment Q (Stone, IAEA, INDC(NDS)-0833, 2021, and for Bi arXiv:2503.19488). A site's number counts its element's sites in the structure's order. The gradients are calculated with harder PAW data than usual, which can change the gradients at elements other than Bi by about a tenth.", "Spin–orbit coupling is left out, which can move the gradients at and beside Bi. In our tests it moved some heavy elements' by next to nothing, and Bi's in Bi₂Se₃ by over half.", "The remaining notes are on the crystal's structure and ground state.", "With spin–orbit coupling a gap in r²SCAN+rVV10 is usually too narrow, so it needn't be nearer the real one than the gap without."], "caution": "The crystal's structure or ground state is in some doubt; see the notes after the results.", "values": {"sites": {"Cs1": {"Vzz_1e21_V_per_m2": 0.46, "asymmetry": 0.0, "isotope": "133Cs", "quadrupole_coupling_size_MHz": 0.038, "highest_NQR_line_MHz": 0.008}, "Cs2": {"Vzz_1e21_V_per_m2": 7.26, "asymmetry": 0.0, "isotope": "133Cs", "quadrupole_coupling_size_MHz": 0.602, "highest_NQR_line_MHz": 0.129}, "Cs3": {"Vzz_1e21_V_per_m2": 4.55, "asymmetry": 0.0, "isotope": "133Cs", "quadrupole_coupling_size_MHz": 0.378, "highest_NQR_line_MHz": 0.081}, "Ag": {"Vzz_1e21_V_per_m2": -19.3, "asymmetry": 0.0}, "Bi": {"Vzz_1e21_V_per_m2": 20.6, "asymmetry": 0.0, "Vzz_axis": "along c (towards a neighbouring Ag)", "isotope": "209Bi", "quadrupole_coupling_size_MHz": 210, "highest_NQR_line_MHz": 35.0}}}, "structure": {"cell": {"a": 6.504, "c": 30.578}, "sites": [["Cs", "3a", 0, 0, 0], ["Cs", "6c", 0, 0, 0.1385], ["Cs", "6c", 0, 0, 0.2836], ["Ag", "3b", 0, 0, 0.5], ["Bi", "6c", 0, 0, 0.4104]], "relaxed_in": "r²SCAN+rVV10", "starting_structure": "a calculated one from the Alexandria database"}, "ground_state": {"method": "r²SCAN+rVV10", "program": "dft", "energy_above_hull_meV_per_atom": 0, "magnetic_order": "none"}, "notes_on_the_results": {"notes": ["By Löwdin's projections, Bi's p orbital along the axis of Vzz holds 1.24 electrons, and the two across it 1.34 each on average. These counts move charge from anions to cations, so they compare only between sites with like neighbours, and to about 0.03 electron. In our tests an imbalance of under 0.2 electron followed the gradient poorly.", "The remaining notes are on the crystal's structure and ground state.", "At its size, the gap in r²SCAN+rVV10 is typically 20 to 40% too narrow, by our tests, and can be under half the real one."]}, "run_times": {"this_property": ["r²SCAN+rVV10 single point with electric field gradients (8 atoms, 108 k-points, 800 eV cutoff): 87 s on 4 vCPUs (Intel Xeon).", "r²SCAN+rVV10 single point (8 atoms, 108 k-points): 33 s on 4 vCPUs (Intel Xeon).", "Together these used 8.0 vCPU-minutes."]}}